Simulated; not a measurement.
{"formula": "Fe2AlGe", "space_group": "Fm-3m", "property": "relaxed structure and formation energy", "method": {"name": "r²SCAN", "program": "our DFT code", "known_error": "On magnetic metals in our tests, it missed measured formation enthalpies by 0.08 eV per atom and volumes by 2% on average. Its competing phases and elements may have used any of our builds. Put on one zero, their energies agreed within 0.13 meV per atom in nine of ten, but about one magnetic run in fifty ended in another state."}, "notes": ["A learned potential took the relaxation's first steps, and DFT finished it. No distortion of lower symmetry was looked for, except any that an order of spins or orbitals brings, so the crystal may be unstable against one.", "The hull is built from a list of measured and predicted phases of these elements, in the same method. Most of those were relaxed by a learned potential and then loosely by DFT, which in a few left the potential's cell as it was.", "In our tests the cohesive energies of 22 transition metals missed by 0.4 eV per atom on average, and a compound carries its elements' errors in proportion.", "The states at the Fermi level are averaged over about 0.1 eV.", "The formation energy is relative to ferromagnetic bcc Fe, fcc Al and diamond Ge.", "Our list of phases has no other structure of this formula, so none was compared.", "The relaxed crystal is itself among the listed phases, one from the Materials Project.", "r²SCAN puts the magnetic metals Cr, Fe and Co too low in energy beside many of their compounds, so one that has been made can seem unstable, most of all where that element is among its competing phases. In our tests, the formation energies of CoSb, Co₂P, Zr₂Co, HfCo₂, FeGe, FeSi and Cr₃Si lay about 0.1 to 0.2 eV per atom above measured ones, but those of Pt's alloys with Cr or Fe (CrPt₃, FePt, FePt₃ and Fe₃Pt) lay about as far below.", "r²SCAN can give a metal moments that are too large, or that the real one lacks, and can choose the wrong order."], "values": {"formation_energy_eV_per_atom": 0.028, "energy_above_hull_meV_per_atom": 198, "cohesive_energy_eV_per_atom": 4.17, "band_gap_eV": 0.0, "states_at_fermi_level_per_eV_per_atom": 0.56, "unenhanced_sommerfeld_coefficient_mJ_per_K2_per_mol_of_atoms": 1.32, "density_g_per_cm3": 7.49, "volume_Å3_per_atom": 11.71, "magnetic_order": "antiferromagnetic", "kind_of_order_is_decided_in_this_method": true, "net_moment_μB_per_formula_unit": 0.0, "dimensions_of_bonding": 3, "is_polar": false, "nearest_neighbours_Å": {"Fe–Al": 2.48, "Fe–Ge": 2.48}, "neighbours": {"Fe": "4 Al at 2.48 Å, 4 Ge at 2.48 Å and 6 Fe at 2.86 Å", "Al": "8 Fe at 2.48 Å and 6 Ge at 2.86 Å", "Ge": "8 Fe at 2.48 Å and 6 Al at 2.86 Å"}, "lowest_mixture_of_other_formulas": [{"formula": "Fe2Al", "space_group": "P-3m1", "share_of_atoms": 0.75, "formation_energy_eV_per_atom": -0.227, "structure_is_from": "Alexandria"}, {"formula": "Ge", "share_of_atoms": 0.25}], "energy_above_that_mixture_meV_per_atom": 198}, "structure": {"cell": {"a": 5.722}, "sites": [["Fe", "8c", 0.25, 0.25, 0.25], ["Al", "4a", 0, 0, 0], ["Ge", "4b", 0.5, 0.5, 0.5]], "relaxed_in": "r²SCAN", "before_relaxation": {"source": "a calculated one from the Materials Project", "space_group": "Fm-3m", "cell": {"a": 5.656}, "sites": [["Fe", "8c", 0.25, 0.25, 0.25], ["Al", "4a", 0, 0, 0], ["Ge", "4b", 0.5, 0.5, 0.5]]}}, "repeats": [{"of": "relaxation and ground state", "report": ["VASP relaxed Fe₂AlGe again in r²SCAN, from our DFT code's structure but with its own starting spins, with VASP's own PAW files and energies of the elements. Our DFT code's values are in brackets.", "It has space group Fm-3m, with a = 5.721 Å (5.722 Å).", "Formation energy: 0.027 eV per atom (0.028).", "Volume: 11.70 Å³ per atom (11.71).", "Gap: 0.00 eV (0.00).", "Net moment: 0.00 μB per formula unit (0.00).", "Largest site moment: 1.17 μB (1.16).", "Magnetism: antiferromagnetic, with no net moment. Spins are opposed in all of the Fe–Fe pairs at 2.86 Å and in none at 4.05 Å. The spins form alternating (111) layers, 1.7 Å apart. The moments within atomic spheres, whose radii are about 0.4 of each atom's shortest bond and so grow with it, are Fe ±1.17 μB.", "This is the lowest state found from 13 collinear starts. On the structure relaxed from parallel spins, rougher runs with fewer k-points give the states these energies in meV per Fe, by the share of Fe–Fe pairs that are opposed: this order (all at 2.83 Å), −9.2; parallel (0.2 μB on Fe), −2.9; half at 2.83 Å (0.3 μB on Fe), −1.1; no moments, 0. With each relaxed and with the full k-points, this state lies 17.7 meV per Fe below the state without moments. The list leaves out further states, from +7.5 up."], "run_times": {"this_calculation": ["The learned potential PET-OMat, finite-difference Hessian to precondition DFT's relaxation, 7 runs: from 8 s (4 atoms) to 10 s (8 atoms) on 4 vCPUs (Intel Xeon), summing to 65 s."]}}], "run_times": {"relaxation_and_ground_state": ["The learned potential PET-OMat, first guess at the structure, which DFT may not use (4 atoms): 6 s on 4 vCPUs (Intel Xeon).", "Our DFT code, r²SCAN single point, 13 runs: from 3 s (4 atoms, 1,024 k-points, spin-polarised, light settings) to 16 s (8 atoms, 512 k-points, spin-polarised, light settings) on 4 vCPUs, summing to 90 s.", "Our DFT code, r²SCAN relaxation, 3 runs (4 atoms, 9×9×9 k-mesh, spin-polarised, 5 steps): 5 to 12 s each on 4 vCPUs (AMD EPYC), summing to 28 s.", "Our DFT code, r²SCAN relaxation, 3 runs (4 atoms, 17×17×17 k-mesh, spin-polarised): from 7 s (4 steps) to 14 s (5 steps) on 16 vCPUs, summing to 29 s.", "Our DFT code, r²SCAN single point, 2 runs (8 atoms, spin-polarised): 13 s (512 k-points, light settings) and 71 s (864 k-points) on 4 vCPUs (AMD EPYC).", "Our DFT code, r²SCAN relaxation (8 atoms, 392 k-points, spin-polarised, 8 steps): 55 s on 16 vCPUs (AMD EPYC).", "Our DFT code, r²SCAN single point with band energies (4 atoms, 17×17×17 k-mesh, bands at 145 k-points, spin-polarised): 25 s on 4 vCPUs (AMD EPYC).", "Together these used 38 vCPU-minutes."]}}